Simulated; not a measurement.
{"material": "amorphous La₅₅Al₂₅Nb₂₀ oxide", "family": "optical oxide films and glasses", "design": {"base": "La", "second": "Nb", "second_percent": 20, "third": "Al", "third_percent": 25, "fourth": null, "fourth_percent": 0}, "nominal_atomic_percent": {"Al": 9.26, "La": 20.37, "Nb": 7.41, "O": 62.96}, "method": "One cell of this glass, which learned potentials quenched from the melt and DFT then relaxed. One cell's values scatter about the glass's. Springs kept the hot anions from pairing. So fast a quench leaves more disorder than a real glass has, and the composition may really crystallise or unmix. VASP then calculated the cells in r²SCAN+rVV10 at one k-point, without spin. A cell counts as relaxed if no force is over 0.15 eV/Å. A learned potential proposes how the ions follow a strain or a field, and directions in which it slides are pinned. That can leave one cell's modulus a fifth too high. The moduli are Voigt's averages, an upper bound. Neighbours are counted within 1.32 times the cation's usual distance to its three nearest anions, and their means are over the cations. The mean bond length averages each kind of bond's median. The formation energy is from the elements' crystals and molecules, whose runs had their own cutoff and k-meshes, with no correction. The electrons' responses are plain r²SCAN's. The spectrum is of independent electrons on a finer mesh, with the empty bands raised by HSE06's shift. Tauc's line is fitted where α is 30,000 to 200,000 per cm, and no gap is given where it ends well below the cells' lowest transitions. The index is at 633 nm, from ε∞ in a finite field, with that spectrum's dispersion.", "check_against_measurements": {"summary": "Against measurements on dense films and bulk glasses of oxides and oxynitrides, this method's mean error, and its root-mean-square error in a change, were: density 1% low and 5% (45 cases); Young's modulus 18% low and 21% (29 cases); index 1% high and 3% (34 cases); dielectric constant κ 3% low and 37% (76 cases); Tauc gap 13% low and 23% (31 cases, and 1 with no value). Over amorphous materials of all sorts, they were 1% high and 2% for 50 bond lengths, and 1% high and 13% for 53 coordination numbers. No formation energy or thermal conductivity was compared.", "properties": {"density": {"bar": "met", "least_change_taken_as_resolved": "12%"}, "Young's modulus": {"bar": "missed, with an error in a change of 21% (23% among films), against a bar of 11% and 64% for predicting no change", "least_change_taken_as_resolved": "26%"}, "refractive index": {"bar": "missed, with an error in a change of 4.1% among films, against a bar of 3.5% and 19% for predicting no change", "least_change_taken_as_resolved": "7%"}, "dielectric constant κ": {"bar": "missed, with an error in a change of 37% (45% among films), against a bar of 15% and 90% for predicting no change", "least_change_taken_as_resolved": "57%"}, "Tauc gap": {"bar": "missed, with an error in a change of 23%, against a bar of 9% and 39% for predicting no change", "least_change_taken_as_resolved": "26%"}, "mean bond length": {"bar": "missed, with an error in a change of 2.7% among films, against a bar of 2% and 22% for predicting no change", "least_change_taken_as_resolved": "4%"}, "mean coordination number": {"bar": "missed, with an error in a change of 13% (15% among films), against a bar of 10% and 69% for predicting no change", "least_change_taken_as_resolved": "17%"}}}, "known_limit": "In the comparison with measurements, five of nine films with much La or Zr had a calculated κ of 1.6 to 1.8 times the measured one, though two of LaLuO₃ had a third too little. So a rise in κ that comes from adding either may not be real.", "atoms_in_the_cell": {"Al": 9, "La": 20, "Nb": 7, "O": 61}, "density_g_per_cm3": 5.454, "youngs_modulus_gpa": 97.129, "mean_coordination": 6.167, "mean_bond_length_angstrom": 2.293, "formation_energy_ev_per_atom": -3.472, "bulk_modulus_gpa": 89.736, "shear_modulus_gpa": 36.802, "failures": [], "structure_from_the_learned_potential": {"cubic_cell_side_angstrom": 11.253, "positions_angstrom": {"Al": [[10.008, 2.721, 2.077], [6.366, 5.957, 2.451], [10.435, 10.742, 2.9], [0.064, 1.556, 7.274], [7.808, 0.036, 9.945], [1.715, 10.875, 5.324], [7.546, 10.842, 4.033], [6.252, 0.497, 1.469], [7.177, 10.25, 7.09]], "La": [[1.791, 7.114, 8.505], [2.239, 10.842, 9.034], [10.545, 9.09, 5.668], [9.972, 5.934, 3.323], [10.639, 0.808, 10.903], [7.672, 3.629, 11.145], [1.071, 4.534, 0.961], [5.256, 9.195, 9.767], [1.412, 3.338, 4.566], [9.978, 5.408, 6.977], [6.935, 7.632, 5.093], [8.194, 8.509, 0.85], [2.442, 0.3, 2.205], [2.397, 6.822, 3.867], [0.863, 8.558, 0.484], [4.029, 6.296, 11.219], [4.492, 1.257, 5.924], [7.664, 2.487, 7.681], [4.288, 3.548, 2.284], [1.928, 3.569, 8.776]], "Nb": [[4.568, 1.951, 10.171], [4.909, 8.988, 2.551], [4.584, 4.994, 6.349], [7.133, 2.844, 3.75], [7.378, 6.427, 9.293], [9.801, 8.634, 8.97], [3.84, 8.939, 6.25]], "O": [[6.422, 4.606, 3.62], [5.365, 2.167, 3.945], [0.637, 1.368, 8.981], [10.931, 3.808, 3.045], [4.823, 10.896, 2.079], [7.952, 4.626, 8.717], [9.189, 7.117, 5.17], [5.714, 2.042, 0.821], [0.365, 0.01, 6.449], [10.063, 7.734, 10.584], [1.938, 8.989, 5.484], [7.341, 0.903, 2.859], [9.311, 10.37, 9.84], [3.533, 4.574, 4.765], [10.335, 3.152, 0.394], [10.958, 7.786, 7.53], [2.973, 5.46, 1.984], [5.524, 6.717, 9.363], [5.862, 9.056, 6.939], [3.048, 8.788, 2.337], [1.388, 10.96, 0.243], [7.885, 6.788, 2.543], [5.354, 3.316, 6.65], [0.473, 5.195, 8.15], [4.252, 0.08, 10.455], [0.444, 6.684, 2.039], [9.867, 2.513, 7.273], [7.046, 10.797, 0.206], [8.8, 9.587, 7.206], [8.737, 7.055, 8.098], [1.337, 2.646, 6.683], [5.242, 7.097, 3.275], [6.926, 0.021, 5.648], [10.192, 9.635, 1.562], [7.539, 8.454, 9.759], [3.45, 5.147, 7.814], [4.608, 9.441, 4.565], [6.197, 5.924, 6.399], [8.447, 1.66, 10.031], [8.062, 2.925, 5.256], [2.156, 2.65, 2.241], [8.352, 3.297, 2.27], [5.77, 5.042, 1.086], [3.371, 3.184, 10.931], [1.926, 5.635, 10.401], [0.447, 9.29, 9.343], [10.467, 1.071, 2.178], [0.563, 5.687, 4.895], [2.956, 8.252, 10.579], [5.561, 8.307, 0.875], [7.891, 6.063, 11.01], [3.117, 10.837, 6.632], [2.573, 1.009, 4.539], [6.878, 9.428, 3.197], [9.24, 10.452, 4.152], [3.734, 7.087, 5.94], [0.725, 10.512, 3.737], [6.04, 2.847, 9.521], [3.475, 8.849, 8.148], [6.782, 11.227, 8.511], [3.623, 1.777, 8.527]]}}, "structure_relaxed_by_dft": {"cubic_cell_side_angstrom": 11.226, "positions_angstrom": {"Al": [[9.939, 2.696, 2.094], [6.334, 5.951, 2.314], [10.422, 10.669, 2.868], [0.135, 1.541, 7.224], [7.782, 0.038, 9.927], [1.711, 10.793, 5.275], [7.524, 10.822, 4.035], [6.213, 0.499, 1.497], [7.171, 10.227, 7.075]], "La": [[1.831, 7.102, 8.31], [2.236, 10.865, 9.007], [10.532, 9.062, 5.665], [9.945, 5.986, 3.267], [10.612, 0.73, 10.931], [7.682, 3.592, 11.103], [1.044, 4.554, 1.045], [5.235, 9.114, 9.821], [1.287, 3.419, 4.616], [9.932, 5.4, 6.889], [6.893, 7.605, 4.936], [8.22, 8.524, 0.818], [2.425, 0.321, 2.202], [2.442, 6.915, 3.866], [0.97, 8.474, 0.43], [3.98, 5.971, 10.901], [4.056, 1.693, 6.048], [7.702, 2.436, 7.621], [4.261, 3.58, 2.346], [1.795, 3.568, 8.843]], "Nb": [[4.543, 1.983, 10.21], [4.868, 8.933, 2.468], [4.57, 5.079, 6.56], [7.086, 2.861, 3.784], [7.424, 6.388, 9.278], [9.804, 8.622, 8.949], [3.897, 8.951, 6.292]], "O": [[6.399, 4.615, 3.523], [5.33, 2.207, 4.059], [0.564, 1.369, 8.965], [10.783, 3.816, 3.098], [4.779, 10.863, 2.073], [7.955, 4.585, 8.658], [9.155, 7.063, 5.148], [5.632, 2.031, 0.85], [0.39, 11.202, 6.438], [10.066, 7.699, 10.546], [1.904, 8.952, 5.55], [7.281, 0.913, 2.886], [9.274, 10.328, 9.858], [3.51, 4.432, 5.039], [10.321, 3.12, 0.421], [10.958, 7.751, 7.494], [2.985, 5.478, 1.978], [5.576, 6.697, 9.299], [5.852, 9.038, 6.848], [2.99, 8.817, 2.245], [1.453, 10.965, 0.188], [7.839, 6.812, 2.508], [5.445, 3.435, 6.81], [0.669, 5.141, 7.727], [4.247, 0.104, 10.418], [0.463, 6.754, 2.042], [10.003, 2.63, 7.105], [7.043, 10.794, 0.236], [8.798, 9.548, 7.238], [8.784, 7.015, 8.104], [1.598, 2.455, 6.681], [5.194, 7.017, 3.185], [7.037, 0.051, 5.666], [10.22, 9.67, 1.444], [7.565, 8.407, 9.732], [3.566, 5.111, 8.162], [4.5, 9.067, 4.48], [6.149, 6.033, 6.408], [8.466, 1.647, 9.948], [8.063, 3.081, 5.265], [2.116, 2.73, 2.325], [8.269, 3.226, 2.229], [5.739, 4.988, 0.983], [3.345, 3.273, 10.952], [1.659, 5.598, 10.334], [0.463, 9.297, 9.29], [10.454, 1.061, 2.225], [0.595, 5.741, 4.778], [3.048, 8.047, 10.534], [5.598, 8.231, 0.851], [7.939, 5.997, 10.995], [3.226, 10.812, 6.49], [2.435, 1.001, 4.463], [6.779, 9.439, 3.19], [9.199, 10.313, 4.072], [3.542, 7.036, 6.196], [0.716, 10.377, 3.713], [6.03, 2.794, 9.509], [3.479, 8.945, 8.189], [6.764, 11.165, 8.508], [3.547, 1.836, 8.575]]}}, "run_times": ["melt and quench on the learned potential PET-MAD-S 1.6 (with VASP's single points, to correct its pressure), 6 runs (97 to 103 atoms): 8,057 to 10,759 s each on 4 vCPUs (AMD EPYC).", "r²SCAN+rVV10 relaxation in VASP, 6 runs (97 to 103 atoms): 531 to 1,052 s each on 16 vCPUs (AMD EPYC).", "r²SCAN response to a field in VASP, 4 runs (97 to 103 atoms): 2,350 to 5,128 s each on 16 vCPUs (AMD EPYC, Intel Xeon).", "r²SCAN+rVV10 force constants in VASP, 4 runs (97 to 103 atoms): 511 to 2,888 s each on 16 vCPUs (AMD EPYC, Intel Xeon).", "r²SCAN+rVV10 elastic constants in VASP, 6 runs (97 to 103 atoms): 1,731 to 3,404 s each on 16 vCPUs (AMD EPYC, Intel Xeon).", "HSE06 levels in VASP, 4 runs (97 to 103 atoms): 301 to 640 s each on 16 vCPUs (AMD EPYC, Intel Xeon).", "r²SCAN optical spectrum in VASP, 4 runs (97 to 103 atoms): 939 to 1,480 s each on 16 vCPUs (AMD EPYC, Intel Xeon)."]}